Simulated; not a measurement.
{"formula": "NbRh4In3", "space_group": "I4/mmm", "property": "electric field gradients and quadrupole couplings", "method": {"name": "r²SCAN", "program": "dft", "known_error": "In our tests on 74 crystals, 83 quadrupole couplings of various elements lay typically 10% from the measured ones, and within 25% four times in five, though small ones can be far off."}, "notes": ["The gradients are for atoms at rest. Vzz is the tensor's principal value of largest size. A coupling is the size of eQVzz/h, for the isotope's tabulated quadrupole moment Q (Stone, IAEA, INDC(NDS)-0833, 2021). A site's number counts its element's sites in the structure's order.", "Spin–orbit coupling is left out, which can move the gradients at and beside In. In our tests it moved some heavy elements' by next to nothing, and Bi's in Bi₂Se₃ by over half."], "caution": "Some of these results are doubtful; see the notes after them.", "structure": {"cell": {"a": 4.291, "c": 14.184}, "sites": [["Nb", "2a", 0, 0, 0], ["Rh", "8g", 0, 0.5, 0.1196], ["In", "2b", 0, 0, 0.5], ["In", "4e", 0, 0, 0.2512]], "relaxed_in": "r²SCAN", "starting_structure": "a calculated one from the Alexandria database"}, "values": {"sites": {"Nb": {"Vzz_1e21_V_per_m2": 0.31, "asymmetry": 0.0, "isotope": "93Nb", "quadrupole_coupling_size_MHz": 2.4, "highest_NQR_line_MHz": 0.4}, "Rh": {"Vzz_1e21_V_per_m2": -0.56, "asymmetry": 0.78}, "In1": {"Vzz_1e21_V_per_m2": 3.12, "asymmetry": 0.0, "Vzz_axis": "along c", "isotope": "115In", "quadrupole_coupling_size_MHz": 58.3, "highest_NQR_line_MHz": 9.71}, "In2": {"Vzz_1e21_V_per_m2": -5.89, "asymmetry": 0.0, "Vzz_axis": "along c", "isotope": "115In", "quadrupole_coupling_size_MHz": 110, "highest_NQR_line_MHz": 18.3}}}, "ground_state": {"method": "r²SCAN", "program": "dft", "energy_above_hull_meV_per_atom": 0, "magnetic_order": "none"}, "notes_on_the_results": {"notes": ["By Löwdin's projections, In1's p orbital along the axis of Vzz holds 0.72 electrons, and the two across it 0.79 each on average; In2's p orbital along the axis of Vzz holds 0.80 electrons, and the two across it 0.70 each on average. These counts move charge from anions to cations, so they compare only between sites with like neighbours, and to about 0.03 electron. In our tests an imbalance of under 0.2 electron followed the gradient poorly.", "At Nb and Rh, a coarser mesh of k-points may change the gradient by up to a quarter, or by 0.04 × 10²¹ V/m² where it is small."]}, "run_times": {"this_property": ["r²SCAN single point with electric field gradients (8 atoms, 3,087 k-points): 13 s on 16 vCPUs (AMD EPYC).", "r²SCAN single point with electric field gradients (8 atoms, 1,728 k-points): 29 s on 4 vCPUs (AMD EPYC).", "r²SCAN single point (8 atoms, 800 k-points): 20 s on 4 vCPUs (AMD EPYC).", "Together these used 6.7 vCPU-minutes."]}}